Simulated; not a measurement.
{"formula": "Sr3Ga2N4", "space_group": "Pnna", "property": "electric field gradients and quadrupole couplings", "method": {"name": "r²SCAN", "program": "dft", "known_error": "In our tests on 74 crystals, 83 quadrupole couplings of various elements lay typically 10% from the measured ones, and within 25% four times in five, though small ones can be far off."}, "notes": ["The gradients are for atoms at rest. Vzz is the tensor's principal value of largest size. A coupling is the size of eQVzz/h, for the isotope's tabulated quadrupole moment Q (Stone, IAEA, INDC(NDS)-0833, 2021). A site's number counts its element's sites in the structure's order.", "The remaining notes are on the crystal's structure and ground state.", "The gap in r²SCAN is typically 20 to 30% too narrow, by our tests."], "caution": "Some of these results are doubtful; see the notes after them.", "structure": {"cell": {"a": 5.943, "b": 10.257, "c": 9.535}, "sites": [["Sr", "4c", 0.25, 0, 0.0959], ["Sr", "8e", 0.1093, 0.1545, 0.4126], ["Ga", "4c", 0.25, 0, 0.7704], ["Ga", "4d", 0.6612, 0.25, 0.25], ["N", "8e", 0.0079, 0.0955, 0.6684], ["N", "8e", 0.1254, 0.6469, 0.6245]], "relaxed_in": "r²SCAN", "starting_structure": "a measured one from the Crystallography Open Database"}, "values": {"sites": {"Sr1": {"Vzz_1e21_V_per_m2": 5.18, "asymmetry": 0.23, "isotope": "87Sr", "quadrupole_coupling_size_MHz": 38.2, "highest_NQR_line_MHz": 6.34}, "Sr2": {"Vzz_1e21_V_per_m2": 8.52, "asymmetry": 0.95, "isotope": "87Sr", "quadrupole_coupling_size_MHz": 62.8, "highest_NQR_line_MHz": 9.65}, "Ga1": {"Vzz_1e21_V_per_m2": -3.42, "asymmetry": 0.61, "Vzz_axis": "at 33° to its shortest bond (to N)", "isotope": "69Ga", "quadrupole_coupling_size_MHz": 14.2, "highest_NQR_line_MHz": 7.5}, "Ga2": {"Vzz_1e21_V_per_m2": -4.56, "asymmetry": 0.54, "Vzz_axis": "at 30° to its shortest bond (to N)", "isotope": "69Ga", "quadrupole_coupling_size_MHz": 18.9, "highest_NQR_line_MHz": 9.88}, "N1": {"Vzz_1e21_V_per_m2": -2.76, "asymmetry": 0.88, "isotope": "14N", "quadrupole_coupling_size_MHz": 1.36, "highest_NQR_line_MHz": 1.32}, "N2": {"Vzz_1e21_V_per_m2": -2.02, "asymmetry": 0.56, "isotope": "14N", "quadrupole_coupling_size_MHz": 0.999, "highest_NQR_line_MHz": 0.89}}}, "ground_state": {"method": "r²SCAN", "program": "dft", "energy_above_hull_meV_per_atom": 0, "magnetic_order": "none"}, "notes_on_the_results": {"notes": ["By Löwdin's projections, Ga1's p orbital along the axis of Vzz holds 0.52 electrons, and the two across it 0.54 each on average; Ga2's p orbital along the axis of Vzz holds 0.51 electrons, and the two across it 0.52 each on average. These counts move charge from anions to cations, so they compare only between sites with like neighbours, and to about 0.03 electron. In our tests an imbalance of under 0.2 electron followed the gradient poorly.", "Where the asymmetry is near 1, Vzz's sign and axis say little.", "The remaining notes are on the crystal's structure and ground state.", "Learned potentials relaxed some other structures of this formula and put them higher, and DFT didn't calculate them, so one may still be lower."]}, "run_times": {"this_property": ["r²SCAN single point with electric field gradients (36 atoms, 72 k-points): 12 s on 16 vCPUs (AMD EPYC).", "r²SCAN single point (36 atoms, 72 k-points): 19 s on 16 vCPUs (AMD EPYC).", "Together these used 8.3 vCPU-minutes."]}}